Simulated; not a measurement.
{"formula": "HgIn2Te4", "space_group": "I-4", "property": "relaxed structure and ground state", "method": {"name": "rev-vdW-DF2", "program": "VASP 6.6.1", "in_general": "The crystal is relaxed with density functional theory in VASP, a plane-wave PAW code, using rev-vdW-DF2, a nonlocal van der Waals functional, with spin. DFT starts from a learned potential's guess (PET-MAD or PET-OMat) where that lies near the starting structure, and from the starting structure too where the guess goes far. A few collinear magnetic orders are tried wherever a moment survives, and the relaxation keeps the starting symmetry unless such an order lowers it. All this is at 0 K, for perfectly ordered crystals, without zero-point energy, spin–orbit coupling or a Hubbard U. VASP gives the energies, forces and stresses, and our own optimiser moves the atoms and the cell, with the stress corrected for the finite cutoff.", "caveats": ["Spin–orbit coupling, which is left out, may narrow or close this gap. In our tests on 257 tellurides, pooled over methods from PBE and r²SCAN to hybrids and G₀W₀, it took 0.2 eV off the gap in the median, and up to 0.6.", "Two orderings of Hg and In have been reported. This is the one in I-4, and the one in I-42m is calculated apart."]}, "values": {"volume_Å3_per_atom": 35.55, "density_g_per_cm3": 6.28, "formation_energy_eV_per_atom": -0.244, "band_gap_eV": 0.39, "least_direct_gap_eV": 0.39, "magnetic_order": "none"}, "structure": {"cell": {"a": 6.302, "c": 12.529}, "sites": [["Hg", "2a", 0, 0, 0], ["In", "2b", 0, 0, 0.5], ["In", "2c", 0, 0.5, 0.25], ["Te", "8g", 0.2179, 0.2776, 0.64]], "relaxed_in": "rev-vdW-DF2", "starting_structure": "a measured one from the Crystallography Open Database", "before_relaxation": {"space_group": "I-4", "cell": {"a": 6.186, "c": 12.37}, "sites": [["Hg", "2a", 0, 0, 0], ["In", "2b", 0, 0, 0.5], ["In", "2c", 0, 0.5, 0.25], ["Te", "8g", 0.23, 0.27, 0.635]]}}, "measured": ["Measured at an unlisted temperature: a = 6.186 Å and c = 12.370 Å (Hahn et al., Zeitschrift für anorganische und allgemeine Chemie 279, 241, 1955; COD 1537380). The relaxed volume is 5.1% larger. In the measured cell, the relaxed fractional coordinates put every atom within 0.11 Å of its measured place."], "notes_on_the_results": {"notes": ["Relaxed HgIn₂Te₄: space group I-4, 7 atoms in the primitive cell, 35.55 Å³ per atom, 6.28 g/cm³", "Neighbours: Hg has 4 Te at 2.86 Å [HgTe₄ tetrahedron, angles 104 to 112°]. In1 has 4 Te at 2.83 Å [InTe₄ tetrahedron, angles 103 to 113°]. In2 has 4 Te at 2.85 Å [InTe₄ tetrahedron, angles 104 to 122°]. Te has 2 In at 2.83 and 2.85 Å and 1 Hg at 2.86 Å.", "Formation energy: −0.244 eV per atom, from β-Hg (space group I4/mmm; rev-vdW-DF2 puts this form 18 meV per atom lower than α-Hg), tetragonal In (space group I4/mmm) and trigonal Te (space group P3_121).", "Magnetism: no moments survive from a start with parallel spins.", "Band gap (rev-vdW-DF2): 0.39 eV, direct, at Γ. Spin–orbit coupling, which is left out, may narrow or close this gap. In our tests on 257 tellurides, pooled over methods from PBE and r²SCAN to hybrids and G₀W₀, it took 0.2 eV off the gap in the median, and up to 0.6."]}, "run_times": {"this_calculation": ["VASP, rev-vdW-DF2 single point, 2 runs (7 atoms): 39 s (16 k-points, spin-polarised, light settings) and 70 s (128 k-points) on 16 vCPUs.", "The learned potential PET-OMat, finite-difference Hessian to precondition DFT's relaxation, 2 runs (7 atoms): 8 to 14 s each on 4 vCPUs (Intel Xeon).", "VASP, rev-vdW-DF2 relaxation, 2 runs (7 atoms): 2.3 min (36 k-points, 4 steps) and 2.8 min (75 k-points, 3 steps) on 16 vCPUs.", "VASP, rev-vdW-DF2 single point with band energies (7 atoms, 75 k-points, bands at 86 k-points): 1.7 min on 16 vCPUs (AMD EPYC).", "Together these used 2.3 vCPU-hours."]}}